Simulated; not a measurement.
{"formula": "TlYSe2", "space_group": "R-3m", "property": "refractive index and optical absorption", "method": {"name": "r²SCAN+rVV10 by independent particles, moved to HSE06's gap, without excitons, local fields, phonons or spin–orbit coupling", "program": "dft", "known_error": "In our tests on 54 crystals with direct gaps over 1.2 eV, it missed the refractive index measured below the gap by 3% on average, while Abbe numbers were about a quarter too high, and absorption near the edge was often only half the measured."}, "notes": ["If p, d or f levels of Tl form a band edge, spin–orbit coupling mixes them, which can brighten a weak or forbidden transition, though not one that parity forbids.", "The onsets share the error of HSE06's gap. In our tests on 150 semiconductors to which it gave 1 to 4 eV, HSE06 missed the measured gap by 0.3 eV on average, and was up to about 1 eV too narrow in ionic ones.", "Coordinates of k are in the reciprocal axes of the conventional cell.", "The remaining notes are on the crystal's structure and ground state.", "The gap in r²SCAN+rVV10 is typically 20 to 30% too narrow, by our tests."], "caution": "Some of these results are doubtful; see the notes after them.", "structure": {"cell": {"a": 4.141, "c": 23.077}, "sites": [["Tl", "3a", 0, 0, 0], ["Y", "3b", 0, 0, 0.5], ["Se", "6c", 0, 0, 0.2354]], "relaxed_in": "r²SCAN+rVV10", "starting_structure": "a calculated one from the Materials Project"}, "values": {"refractive_index_at_long_wavelengths": 2.73, "electronic_permittivity": 7.45, "refractive_index_at_589_nm": 2.99, "refractive_index_at_589_nm_by_polarisation": {"across c": 2.94, "along c": 3.08}, "birefringence_at_long_wavelengths": 0.106, "birefringence_at_589_nm": 0.14, "abbe_number": null, "onset_of_direct_absorption_at_1_per_μm_eV": 2.86, "onset_above_band_gap_eV": 1.11, "onset_of_direct_absorption_at_10_per_μm_eV": 3.38, "direct_absorption_at_589_nm_per_μm": 0, "efficiency_of_an_ideal_solar_cell_0.5_μm_thick_by_direct_absorption_percent": 3.9}, "ground_state": {"method": "r²SCAN+rVV10", "program": "dft", "energy_above_hull_meV_per_atom": 0, "magnetic_order": "none"}, "notes_on_the_results": {"notes": ["Every transition is moved up by 0.22 eV, which makes the least direct gap 2.58 eV, as in HSE06. The band gap in HSE06 is 1.75 eV, and without phonons nothing is absorbed between the two.", "The transition across r²SCAN+rVV10's least direct gap, at the zone-boundary point k = (0, 0, 1.5), is weak: its Kane energy 2|p|²/m is 0.81 eV, as a mean over polarisations (0.05 across c and 2.3 along c). That is summed over the 3 transitions within about 0.03 eV of the lowest. The first transition at that point whose mean Kane energy is 1 eV or more lies 0.82 eV higher.", "The polarisations' onsets lie close together: their spread, from where one reaches 1 per μm to where all do, is 0.05 eV.", "Up to 10 eV, the mean ε₂, smoothed, has peaks of 15 at 3.9 eV, 16 at 4.5 eV and 3.5 at 8.0 eV.", "The mean index rises by 0.2485 from 656 to 486 nm, for an Abbe number of 8.0, which doesn't count, since the crystal absorbs at or near those wavelengths.", "Sunlight (AM1.5G) offers 21.1 mA/cm² above the band gap of 1.75 eV, of which a film 500 nm thick on a mirror, with no reflection at its front, absorbs 3.0 by direct transitions. With only the radiative loss of a perfect absorber with that gap, a film's efficiency would be 3.9%. With so indirect a gap a real film also absorbs with a phonon's help, as silicon does, and could be far more efficient.", "Spin–orbit coupling, which is left out, narrows the least direct gap by 0.15 eV, and may move the onsets by as much."]}, "run_times": {"this_property": ["HSE06 single point with band energies (4 atoms, 196 k-points, bands at 4 k-points): 19 s on 16 vCPUs (AMD EPYC).", "r²SCAN+rVV10 single point with independent-particle optics, 2 runs (4 atoms, 196 k-points): 9 s (1 k-point for the optics, 14 empty bands) and 2.8 min (26 empty bands) on 4 vCPUs (AMD EPYC).", "Together these used 17 vCPU-minutes."]}}